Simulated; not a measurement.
{"fragment": "Al(C2H5)Cp", "formula": "AlC7H10", "abbreviations": {"Cp": "cyclopentadienyl, C5H5"}, "face": "NiAl(100)", "about": "Part of a network of reactions for the thermal atomic layer deposition of NiAl on itself. The slab was cut from the crystal at rev-vdW-DF2's lattice (a = 2.881 Å), and is 8.6 Å thick, with its lowest 57% of atoms held and Al outermost. In rev-vdW-DF2 its surface energy is 26% above that of the lowest face that was tried, (110), at chemical potentials midway between those of the film's equilibria with its two neighbouring solids. In rev-vdW-DF2's tests of this slab with Cl, CO and an adatom, a finer k-mesh than the energies' moved an energy of adsorption by up to 0.02 eV (1.4%), a wider cell (where the site was the same) by 0.007 eV (0.4%), and more held layers by 0.03 eV (1.9%), where the percentages are of those energies' mean size.", "method": "Plane-wave PAW DFT. rev-vdW-DF2 made the structures and vibrations, from starts that learned potentials proposed, and r²SCAN+rVV10, optB88-vdW and RPBE are single points on those structures. optB88-vdW is close kin to rev-vdW-DF2, so their agreement shows little, and RPBE has no dispersion, so it binds large fragments too weakly. A star marks what is adsorbed. Each fragment is alone in its cell on a clean face, where a film that grows is crowded and rough. Energies are electronic, with no zero-point energy unless they say so. The slab is Al48Ni36, with its lowest 48 atoms held, in a cell of 1.00 nm² by 27.5 Å, with a dipole correction. Its k-mesh is 2×2 shifted for structures and 3×3 shifted for energies, which are extrapolated from a Gaussian smearing of 0.2 eV. Each energy had a search for lower electronic states. rev-vdW-DF2's also tested for a magnet, and the other methods have spin only where it found one. Free molecules and solids were relaxed in rev-vdW-DF2 too, in cells and meshes of their own, and each method has one cutoff for them and the slab. Atoms count as bonded within 1.22 times the sum of their covalent radii plus 0.1 Å, and hollows of different stacking aren't told apart. Wavenumbers are with the slab held still, so by the reduced mass the stretch of a bond to one of its atoms is too low, by up to about half where that atom is much the lighter.", "search": "The learned potential PET-MAD relaxed 112 starts, which were made by docking it at random sites. It then tried 96 changes to the lowest. Another learned potential relaxed 144 more starts. DFT relaxed 3 of the proposed structures.", "known_errors": ["Against 9 binding energies of H, O and small molecules on Ru, Rh and Ir, derived from measurements, the mean absolute error was 0.33 eV (29% of the mean size) in rev-vdW-DF2, 0.49 (43%) in r²SCAN+rVV10, 0.33 (29%) in optB88-vdW and 0.29 (25%) in RPBE. In rev-vdW-DF2, all of them were too strong. RPBE's error is mostly that of NH₃ and two alkanes, which it binds too weakly or not at all. In rev-vdW-DF2, 7 differences between them of over 0.2 eV (0.61 on average) were 25% off, and 100% had the right sign. So rev-vdW-DF2 missed our pass mark (0.2 eV and 25%, with differences under 50% off and 85% right in sign). Trends between faces are barely tested. No measured case had a halogen, a precursor or a large ligand, or was on Mo or a compound.", "In all 26 whole reactions that were checked against tabulated enthalpies (of metal halides, carbonyls and RuO₄), all four methods put the way from the gaseous precursor to the film too far uphill, by a mean 1.6 to 1.9 eV a molecule (47% to 57% of the mean size). Their spread doesn't show this error, and how it's shared among the steps is unknown.", "A random 75 early fragments were searched again, about three times as hard and from another seed. In rev-vdW-DF2 that found a state over 0.1 eV lower (3% of a mean formation energy) in 6 of them, by at most 0.8 eV. The larger ones among them had had about 50 to 65 starts on PET-MAD, where later ones have 112."], "first_starts_that_became_something_else_on_PET-MAD": {"Al(Cp)* + C2H5*": 37, "Al(C2H5)* + (Cp)*": 4, "Al(cyclo[CCHCHCHCH])(C2H5)* + H*": 2}, "formation_energy_eV": {"reaction": "Al(solid) + 7 CH4(g) → Al(C2H5)(Cp)* + 9 H2(g)", "rev-vdW-DF2": 4.98, "r²SCAN+rVV10": 5.93, "optB88-vdW": 4.71, "RPBE": 7.12, "range": "2.41 eV, 42% of their mean size (1.22 eV without RPBE)", "signs": "agree"}, "in_rev-vdW-DF2": {"bonded": "Al to 2 Al; C to 1 Al (×4)", "bonds_to_the_slab_Å": {"Al1–Al(s)": [2.77, 2.77], "C11–Al(s)": [2.03], "C13–Al(s)": [2.04], "C15–Al(s)": [2.04], "C17–Al(s)": [2.03]}, "own_bonds_Å": {"Al1–C2": 1.99, "C2–C5": 1.53, "Al1–C9": 2.03, "C9–C11": 1.54, "C11–C13": 1.56, "C13–C15": 1.56, "C9–C17": 1.54, "C15–C17": 1.56}, "bader_charge_e": -2.3, "bader_charges_e": {"Al1": 1.57, "C2": -0.65, "C5": 0.03, "C9": -0.62, "C11": -0.6, "C13": -0.61, "C15": -0.61, "C17": -0.6}, "work_function_eV": {"clean": 4.22, "with_it": 4.37}, "largest_move_of_a_slab_atom_Å": 0.14, "poses_and_their_eV_above_it_on_the_structures_mesh": [["Al to 2 Al; C to 1 Al (×4)", 0.0], ["Al to 2 Al; C to 1 Al (×4)", 0.05]], "structure_Å": "Al1 0.00 0.00 2.33; C2 1.03 -0.70 3.89; H3 0.31 -1.27 4.51; H4 1.31 0.18 4.50; C5 2.27 -1.55 3.59; H6 3.01 -0.99 3.00; H7 2.78 -1.89 4.51; H8 2.01 -2.45 3.01; C9 -1.67 1.12 2.61; H10 -1.81 1.21 3.71; C11 -2.95 0.54 1.97; H12 -3.35 -0.33 2.52; C13 -3.97 1.71 1.89; H14 -4.66 1.71 2.76; C15 -3.10 3.01 1.89; H16 -3.36 3.65 2.76; C17 -1.62 2.52 1.97; H18 -0.98 3.23 2.52; Al(s) -0.16 -1.60 0.09; Al(s) 1.42 0.77 0.09; Al(s) -2.59 -0.01 0.05; Al(s) -4.98 1.60 0.12; Al(s) -3.39 3.99 0.12; Al(s) -0.99 2.40 0.05"}, "notes_on_the_results": {"doubts": ["It has a ring that lies on the slab, and holds its Al by only one carbon, so it's well on the way to splitting."]}, "run_times": ["a search for a fragment's poses with the learned potential PET-MAD (102 atoms): 1,190 s on 16 vCPUs (AMD EPYC).", "relaxations with a learned potential, and not DFT (102 atoms): 29 s on one shared H100.", "rev-vdW-DF2 relaxation of a slab, 4 runs (84 to 102 atoms): 53 to 461 s each on 16 vCPUs (AMD EPYC, Intel Xeon).", "rev-vdW-DF2 single point on a slab, with a search for lower electronic states, 3 runs (84 to 102 atoms): 37 to 986 s each on 16 vCPUs (AMD EPYC, Intel Xeon).", "r²SCAN+rVV10 single point on a slab, with a search for lower electronic states, 2 runs (84 to 102 atoms): 117 to 130 s each on 16 vCPUs (AMD EPYC).", "optB88-vdW single point on a slab, with a search for lower electronic states, 2 runs (84 to 102 atoms): 73 to 89 s each on 16 vCPUs (Intel Xeon).", "RPBE single point on a slab, with a search for lower electronic states, 2 runs (84 to 102 atoms): 44 to 61 s each on 16 vCPUs (Intel Xeon).", "rev-vdW-DF2 force constants of an adsorbate by finite differences in the DFT code, 3 runs (102 atoms): 449 to 3,126 s each on 16 vCPUs (AMD EPYC, Intel Xeon)."]}